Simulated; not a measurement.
{"formula": "AuSnF6", "space_group": "P-1", "property": "surface energy and band edges", "of": {"face": "(1 2 -1)", "termination": "F (out of AuSnF2), with 2 F at 1.72 Å, AuSnF (out of AuSnF2) at 1.90 Å and 2 F at 2.10 Å beneath it as cut"}, "method": {"name": "r²SCAN+rVV10 on a slab, with HSE06 for the band edges that are marked so", "program": "dft"}, "notes": ["The cut isn't flat, but goes round some atoms.", "The cut breaks 3.3 Au–F (2.13 Å) bonds per nm², besides 6.6 Au–F (2.66 Å) contacts, for the two new faces together.", "The slab is bare and stoichiometric. A learned potential (PET-OMat) chose its cut and starting positions, from which r²SCAN+rVV10 relaxed it, with its middle held.", "The values leave out spin–orbit coupling.", "The remaining notes are on the crystal's structure and ground state.", "Without a U, the gap in r²SCAN+rVV10 of a compound with moments on an open d shell can be several times too narrow.", "With spin–orbit coupling a gap in r²SCAN+rVV10 is usually too narrow, so it needn't be nearer the real one than the gap without.", "r²SCAN+rVV10 can choose the wrong magnetic order, or give one to a crystal that really has none."], "caution": "Some of these results are doubtful; see the notes after them.", "structure": {"cell": {"a": 5.107, "b": 4.966, "c": 5.602, "alpha": 69.22, "beta": 86.57, "gamma": 60.28}, "sites": [["Au", "1a", 0, 0, 0], ["Sn", "1f", 0.5, 0, 0.5], ["F", "2i", 0.1342, 0.129, 0.2741], ["F", "2i", 0.2233, 0.2114, 0.7306], ["F", "2i", 0.4745, 0.4145, 0.285]], "relaxed_in": "r²SCAN+rVV10", "starting_structure": "a calculated one from the Alexandria database", "slab": {"atoms": 80, "thickness_A": 18.8, "surface_cell": {"a": 7.8, "b": 8.87, "gamma": 61.4}}}, "values": {"surface_energy_J_per_m2": null, "ionisation_energy_eV": null, "electron_affinity_eV": null}, "ground_state": {"method": "r²SCAN+rVV10", "program": "dft", "energy_above_hull_meV_per_atom": 29, "magnetic_order": "antiferromagnetic"}, "notes_on_the_results": {"notes": ["The slab, or the cell that it's set against, may not have kept the crystal's state of spins and orbitals, since the slab has under a quarter of that cell's gap. So its figures are unreliable, and none is given as a value."], "on_the_method": {"known_error": "None applies, since it gives no value."}}, "run_times": {"this_property": ["The learned potential PET-OMat, first guess at the structure, which DFT may not use (16 atoms): 10 s on 4 vCPUs (Intel Xeon).", "The learned potential PET-OMat, screening and relaxations of candidate slabs, 5 runs: from 8 s (at most 96 atoms) to 8.1 min (at most 96 atoms, 14 faces) on 16 vCPUs, summing to 17 min.", "r²SCAN+rVV10 relaxation in a fixed cell, 8 runs (spin-polarised, cell with vacuum): from 74 s (48 atoms, 9 k-points, 6 steps) to 16 min (160 atoms, 6 k-points, 11 steps) on 16 vCPUs (Intel Xeon), summing to 58 min.", "r²SCAN+rVV10 single point, 14 runs (spin-polarised): from 13 s (16 atoms, 63 k-points) to 8.9 min (160 atoms, 8 k-points, cell with vacuum) on 16 vCPUs (Intel Xeon), summing to 37 min.", "r²SCAN+rVV10 single point with band energies, 5 runs (spin-polarised): from 7 s (16 atoms, 40 k-points, bands at 1 k-point) to 14 min (160 atoms, 8 k-points, bands at 17 k-points, cell with vacuum) on 16 vCPUs (Intel Xeon), summing to 35 min.", "HSE06 single point with band energies (16 atoms, 40 k-points, bands at 4 k-points, spin-polarised): 64 s on 16 vCPUs (AMD EPYC).", "HSE06 single point, 3 runs (spin-polarised, cell with vacuum): from 2.5 min (48 atoms, 4 k-points) to 16 min (112 atoms, 3 k-points) on 16 vCPUs (Intel Xeon), summing to 22 min.", "Together these used 45 vCPU-hours.", "These runs were for 4 cuts of its faces together."]}}